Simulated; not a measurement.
{"formula": "TbNiC2", "space_group": "Amm2", "property": "optical response and colour of a metal", "method": {"name": "r²SCAN", "program": "our DFT code", "known_error": "In our tests on 21 metals, its reflectance near 633 nm missed the measured one by 4 percentage points in the median, but by 19 to 28 in copper, TiN and AuAl₂, and in an earlier test by 38 in VN."}, "notes": ["The spectrum is that of independent particles, without local fields or spin–orbit coupling. The free electrons' damping isn't calculated, but taken as 0.1 eV. The transitions between bands are smeared by 0.1 eV, and their lifetimes, which would smooth peaks and dips, are left out.", "A reflectance is a flat surface's at normal incidence, and the colour is that of its mirror reflection in daylight. They and ε are means over polarisations. The film is free-standing and has that mean ε, and the sunlight is AM1.5G. The sphere is far smaller than the wavelength, and a value for a range is a mean over photon energy. The dip is the lowest clear local minimum from 390 to 750 nm, and its place is only rough.", "The 4f electrons of Tb are held in the core, so every transition from or to them is missing.", "The lowest plasmon is taken as the first energy at which ε₁ rises through zero with an ε₂ under 2, or under 5 if that zero is sharp. The strongest peak of energy loss can lie far higher. Over 8 eV ε₁ often grazes zero, so the plasmon can be many eV wide, and another zero could have counted. Its energy hasn't been tested against measurement.", "The remaining notes are on the crystal's structure and ground state.", "Tb is calculated as trivalent, with its 4f electrons held in the core, so their moment and levels are left out. Its PAW file is pslibrary's, regenerated with an added f projector that was set by agreement with VASP."], "structure": {"cell": {"a": 3.627, "b": 4.483, "c": 5.991}, "sites": [["Tb", "2a", 0, 0, 0], ["Ni", "2b", 0.5, 0, 0.3901], ["C", "4e", 0.5, 0.1524, 0.6996]], "relaxed_in": "r²SCAN", "starting_structure": "a calculated one from the Materials Project"}, "values": {"unscreened_plasma_energy_of_free_electrons_eV": 3.22, "least_unscreened_plasma_energy_over_polarisations_eV": 2.0, "polarisation_of_plasmon_and_onset": "along a", "lowest_plasmon_eV": 15.88, "interband_onset_eV": 0.4, "reflectance_percent": {"450 nm": 33, "550 nm": 38, "633 nm": 45, "650 nm": 45}, "permittivity_at_633_nm": {"ε1": 6.5, "ε2": 17}, "dip_in_reflectance": {"wavelength_nm": 440, "reflectance_percent": 33}, "interband_ε2": {"0.5 eV": 3.8, "0.75 eV": 4.5, "1 eV": 5.3, "1.25 eV": 6.7, "1.5 eV": 11, "2 eV": 17, "3 eV": 9.4, "5 eV": 5.5}, "colour_CIELAB": {"L*": 69, "a*": 4, "b*": 7, "C*": 8}, "sunlight_absorbed_by_an_opaque_piece_percent": 58, "daylight_through_a_10_nm_film_percent": 35, "width_of_hyperbolic_range_eV": 0.58, "absorption_of_a_small_sphere_in_water_um2_per_um3": {"400 to 700 nm": 15, "700 to 1350 nm": 7.2}, "mean_interband_ε2_from_800_to_2500_nm": 6.2}, "ground_state": {"method": "r²SCAN", "program": "our DFT code", "energy_above_hull_meV_per_atom": 0, "magnetic_order_without_4f_moments": "none"}, "notes_on_the_results": {"notes": ["The free electrons' plasma energy is 3.22 eV (4.5 along a, 2.5 along b and 2.0 along c). The plasmon is given for light polarised along a, where the crystal conducts best. That polarisation's ε₁ first rises through zero at 1.30 eV, but with an ε₂ of 4.8 that is too damped to count as a plasmon. With such a loss a zero counts only if its width is under a fifth of its energy, and this one's width is 0.44 eV. The lowest zero that is sharp, or has little loss, is the plasmon at 15.88 eV.", "Up to 8 eV, the mean ε₂ of the transitions between bands has a local peak of 17 at 1.9 eV. For light polarised along a, the ε₂ of the transitions between bands first reaches 1 at 0.40 eV. A clear window, in which it stays under 1 just above the plasmon, is looked for only where the plasmon lies under 5 eV.", "At 633 nm, by axis, ε is 0.87 + 6.5i along a, 7.5 + 19i along b and 11 + 26i along c. Depending on the polarisation, it reflects 33% along a, 48% along b and 54% along c, a contrast of 21 points.", "Between 0.5 and 5 eV, a small sphere of it in water absorbs with its most prominent peak at 1.18 eV, where its cross-section for each volume is 11 μm² per μm³ and ε is −3.1 + 4.4i for the polarisation that absorbs most. By 5 eV that cross-section has risen further, to 45. The sphere's plasmon needs ε₁ near −3.5 and a small ε₂.", "From 0.55 eV to 1.13 eV the crystal is hyperbolic: ε₁ is negative for one polarisation and positive for another, and in both larger in size than ε₂. The loss matters least at 0.91 eV, where ε is −13 + 5.4i along a, 14 + 7.0i along b and 15 + 5.9i along c. Its lower end is set by the positive ε₁, and just beyond it ε is 8.7 + 8.8i along c. Its upper end is set by the negative ε₁, and just beyond it ε is −4.3 + 4.4i along a."]}, "run_times": {"this_property": ["Our DFT code, r²SCAN single point with independent-particle optics (4 atoms, 1,200 k-points, 27 empty bands): 5.4 min on 4 vCPUs (AMD EPYC)."]}}